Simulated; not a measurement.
{"formula": "MgRu4Si3", "space_group": "P4/mmm", "property": "electric field gradients and quadrupole couplings", "method": {"name": "r²SCAN", "program": "dft", "known_error": "In our tests on 74 crystals, 83 quadrupole couplings of various elements lay typically 10% from the measured ones, and within 25% four times in five, though small ones can be far off."}, "notes": ["The gradients are for atoms at rest. Vzz is the tensor's principal value of largest size. A coupling is the size of eQVzz/h, for the isotope's tabulated quadrupole moment Q (Stone, IAEA, INDC(NDS)-0833, 2021). A site's number counts its element's sites in the structure's order."], "caution": "Some of these results are doubtful; see the notes after them.", "structure": {"cell": {"a": 4.145, "c": 5.912}, "sites": [["Mg", "1a", 0, 0, 0], ["Ru", "4i", 0, 0.5, 0.263], ["Si", "1b", 0, 0, 0.5], ["Si", "1c", 0.5, 0.5, 0], ["Si", "1d", 0.5, 0.5, 0.5]], "relaxed_in": "r²SCAN", "starting_structure": "a calculated one from the Alexandria database"}, "values": {"sites": {"Mg": {"Vzz_1e21_V_per_m2": -0.21, "asymmetry": 0.0, "Vzz_axis": "along c", "isotope": "25Mg", "quadrupole_coupling_size_MHz": 1.01, "highest_NQR_line_MHz": 0.302}, "Ru": {"Vzz_1e21_V_per_m2": -1.43, "asymmetry": 0.1, "isotope": "101Ru", "quadrupole_coupling_size_MHz": 15.9, "highest_NQR_line_MHz": 4.76}, "Si1": {"Vzz_1e21_V_per_m2": -1.91, "asymmetry": 0.0}, "Si2": {"Vzz_1e21_V_per_m2": 2.15, "asymmetry": 0.0}, "Si3": {"Vzz_1e21_V_per_m2": 0.42, "asymmetry": 0.0}}}, "ground_state": {"method": "r²SCAN", "program": "dft", "energy_above_hull_meV_per_atom": 0, "magnetic_order": "none"}, "notes_on_the_results": {"notes": ["At Ru, Si1, Si2 and Si3, a coarser mesh of k-points may change the gradient by up to a quarter, or by 0.04 × 10²¹ V/m² where it is small."]}, "run_times": {"this_property": ["r²SCAN single point with electric field gradients (8 atoms, 3,920 k-points): 11 s on 16 vCPUs (AMD EPYC).", "r²SCAN single point with electric field gradients (8 atoms, 1,792 k-points): 18 s on 4 vCPUs (AMD EPYC).", "Together these used 4.1 vCPU-minutes."]}}